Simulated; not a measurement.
{"formula": "K2Mn(SO4)2·2H2O", "space_group": "P-1", "property": "the band gap in LAK, TASK, mTASK or HLE17, semilocal stand-ins for a hybrid", "method": {"name": "a meta-GGA made for gaps, starting from the crystal as relaxed in r²SCAN+U (U = 1.7 eV on Mn)", "program": "VASP 6.6.1", "settings": {"functional": "HLE17"}, "run_in": "HLE17", "in_general": "Each meta-GGA is self-consistent on the ground state's structure and magnetic order, without spin–orbit coupling. Against measured gaps, our mean signed errors for s–p semiconductors and for insulators over 4.5 eV were: TASK +0.1 and −0.5 eV, mTASK +0.4 and +0.5, LAK −0.2 and −2.4, HLE17 −0.3 and −1.7, and r²SCAN −0.6 and −2.5. All were low for oxides with empty d shells, and TASK averaged −0.7 in oxides and fluorides. VASP gives the levels, and our own scripts find the band edges. Any check in GPAW calls Libxc through a wrapper of our own for LAK and HLE17, and makes some of its PAW files afresh.", "caveats": ["HLE17's authors scaled its exchange and correlation empirically, partly to match semiconductors' measured band gaps, and this crystal may have been among those used."]}, "structure": {"cell": {"a": 6.543, "b": 7.312, "c": 10.693, "alpha": 72.76, "beta": 74.07, "gamma": 69.93}, "sites": [["K", "2i", 0.2102, 0.249, 0.0994], ["K", "2i", 0.2635, 0.733, 0.43], ["Mn", "2i", 0.2465, 0.0321, 0.7496], ["H", "2i", 0.1616, 0.4315, 0.7173], ["H", "2i", 0.2638, 0.6563, 0.8612], ["H", "2i", 0.3694, 0.6769, 0.7082], ["H", "2i", 0.3659, 0.3355, 0.7923], ["S", "2i", 0.2559, 0.7748, 0.075], ["S", "2i", 0.2679, 0.2274, 0.4138], ["O", "2i", 0.0746, 0.3693, 0.36], ["O", "2i", 0.1113, 0.8752, 0.1846], ["O", "2i", 0.142, 0.6585, 0.0417], ["O", "2i", 0.1903, 0.1068, 0.5468], ["O", "2i", 0.235, 0.7271, 0.7721], ["O", "2i", 0.2931, 0.3187, 0.729], ["O", "2i", 0.3087, 0.9327, 0.9558], ["O", "2i", 0.3929, 0.087, 0.323], ["O", "2i", 0.4165, 0.3324, 0.4255], ["O", "2i", 0.4646, 0.6446, 0.1184]], "relaxed_in": "r²SCAN+U (U = 1.7 eV on Mn)", "starting_structure": "a measured one from the Crystallography Open Database"}, "values": {"band_gap_in_HLE17_in_eV": 4.78, "excess_of_the_least_direct_gap_over_the_band_gap_in_HLE17_in_eV": 0}, "notes_on_the_results": {"notes": ["Band gap in HLE17, by VASP, on the structure and in the magnetic order that r²SCAN+U gave: 4.78 eV, direct, at the zone-boundary point k = (0.5, 0.5, 0). Here k is in the reciprocal axes of the conventional cell.", "Band gap in r²SCAN+U itself, by our DFT code in the ground state: 4.80 eV, indirect, from the zone-boundary point k = (0.5, 0.5, 0) to Γ.", "Moments within atomic spheres in HLE17: Mn 4.39 μB (r²SCAN+U has 4.29)."]}, "run_times": {"this_calculation": ["VASP, HLE17 ground state and band-edge search, including its r²SCAN start (38 atoms, 24 k-points, spin-polarised): 1.9 h on 16 vCPUs (AMD EPYC)."]}}